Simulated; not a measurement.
{"formula": "C10H10CuN6O6", "space_group": "P-1", "property": "band gap", "method": {"name": "HSE06, without phonons or spin–orbit coupling", "program": "dft", "known_error": "In our tests on nine magnetic oxides of copper, HSE06's gap was always wider than the measured one, by 1.4 eV on average."}, "notes": ["Excitations within a partly filled d shell can absorb light far below this gap.", "Coordinates of k are in the reciprocal axes of the conventional cell.", "The remaining notes are on the crystal's structure and ground state.", "r²SCAN+rVV10 can choose the wrong magnetic order, or give one to a crystal that really has none."], "caution": "The crystal's structure or ground state is in some doubt; see the notes after the results.", "values": {"band_gap_eV": 3.69, "gap_type": "direct", "valence_top_at": "zone-boundary point k = (0.5, 0, 0)", "conduction_bottom_at": "zone-boundary point k = (0.5, 0, 0)", "least_direct_gap_eV": 3.69, "sizes_of_the_largest_moments_within_atomic_spheres_μB": {"Cu": 0.72}}, "structure": {"cell": {"a": 5.801, "b": 7.088, "c": 9.143, "alpha": 82.81, "beta": 82.81, "gamma": 68.45}, "sites": [["Cu", "1a", 0, 0, 0], ["C", "2i", 0.0056, 0.4301, 0.5678], ["C", "2i", 0.1259, 0.3032, 0.8078], ["C", "2i", 0.1132, 0.824, 0.3067], ["C", "2i", 0.1365, 0.4336, 0.6839], ["C", "2i", 0.2413, 0.9715, 0.304], ["O", "2i", 0.1574, 0.7496, 0.8936], ["O", "2i", 0.4584, 0.8267, 0.9566], ["O", "2i", 0.4597, 0.4386, 0.1657], ["N", "2i", -0.0038, 0.8256, 0.1873], ["N", "2i", 0.1169, 0.6982, 0.4273], ["N", "2i", 0.3942, 0.7094, 0.8944], ["H", "2i", 0.1039, 0.1215, 0.3256], ["H", "2i", 0.2171, 0.2998, 0.9053], ["H", "2i", 0.2391, 0.5341, 0.6796], ["H", "2i", 0.3396, 0.9876, 0.1963], ["H", "2i", 0.37, 0.9222, 0.3901]], "relaxed_in": "r²SCAN+rVV10", "starting_structure": "a measured one from the Crystallography Open Database"}, "ground_state": {"method": "r²SCAN+rVV10", "program": "dft", "energy_above_hull_meV_per_atom": 442, "band_gap_eV": 1.71, "magnetic_order": "ferromagnetic", "kind_of_order_is_decided_in_this_method": false}, "notes_on_the_results": {"notes": ["Both edges belong to the majority spin.", "The conduction bands are as low at the zone-boundary point k = (0.5, 0.5, 0.5), to within 0.01 eV.", "The remaining notes are on the crystal's structure and ground state.", "Its volume ends 11% smaller than in the measured structure from which it began. The calculation leaves out thermal and zero-point expansion.", "The magnetic order is undecided, since the lowest states are too close to rank with confidence."]}, "run_times": {"this_property": ["HSE06 single point with band energies (33 atoms, 24 k-points, bands at 6 k-points, spin-polarised): 64 s on 16 vCPUs (AMD EPYC)."]}}